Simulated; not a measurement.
{"formula": "SrLa5F17", "space_group": "P1", "property": "dielectric response", "method": {"name": "r²SCAN perturbation theory, at 0 K", "program": "dft", "known_error": "In our tests against measurements, in r²SCAN, electronic permittivities of main-group and closed-shell compounds were typically 4% too high (65 crystals), and static ones under 20 were 4% off (85, mostly measured at room temperature)."}, "notes": ["The indices and the reflectance, at normal incidence, hold well below the gap and above the vibrations, and the polarisability is by Clausius and Mossotti's relation. A single permittivity is a mean over directions, and the single index and the reflectance follow from the mean electronic permittivity. The principal indices are listed lowest first, and the birefringence is their spread.", "Tensors have x along a and y in the plane of a and b, and a Born tensor is that of the atom at its site's listed position, with a row for each direction of the field. An element's sites are numbered in the structure's order.", "The listed frequencies are harmonic, at Γ and transverse, with each degenerate set given once. Stability away from Γ wasn't calculated.", "The static permittivity is for a cell that keeps its shape, so it leaves out any part from a piezoelectric strain.", "The remaining notes are on the crystal's structure and ground state.", "The gap of a halide in r²SCAN is typically 25 to 35% too narrow, by our tests."], "caution": "The crystal's structure or ground state is in some doubt; see the notes after the results.", "structure": {"cell": {"a": 7.118, "b": 7.215, "c": 7.342, "alpha": 89.28, "beta": 89.6, "gamma": 60.61}, "sites": [["Sr", "1a", 0.0011, 0.009, -0.0025], ["La", "1a", 0.3438, 0.3278, 0.0323], ["La", "1a", 0.3442, 0.0101, 0.5267], ["La", "1a", 0.6478, 0.3584, 0.5311], ["La", "1a", 0.6794, 0.6729, 0.0323], ["La", "1a", 0.9943, 0.6639, 0.5312], ["F", "1a", 0.0257, 1.0074, 0.6452], ["F", "1a", 0.0276, 0.6378, 0.2016], ["F", "1a", 0.2601, 1.0301, 0.2131], ["F", "1a", 0.299, 0.3774, 0.6947], ["F", "1a", 0.3167, 0.6861, 0.4738], ["F", "1a", 0.3693, 0.3096, 0.3607], ["F", "1a", 0.3497, 0.6587, 0.9999], ["F", "1a", 0.383, 0.0038, 0.8597], ["F", "1a", 0.6571, 0.646, 0.6958], ["F", "1a", 0.6643, 0.0032, 0.1074], ["F", "1a", 0.7062, 0.3468, 0.2072], ["F", "1a", 0.6618, 0.2883, 0.8516], ["F", "1a", 0.6568, 0.7094, 0.3614], ["F", "1a", 0.6809, 0.009, 0.5483], ["F", "1a", 0.9437, 0.7316, 0.8485], ["F", "1a", 0.9955, 0.3384, 0.4886], ["F", "1a", 1.0035, 0.3519, -0.0401]], "relaxed_in": "r²SCAN", "starting_structure": "a calculated one from the Materials Project"}, "values": {"static_permittivity": 14.0, "electronic_permittivity": 2.63, "ionic_permittivity": 11.4, "refractive_index": 1.62, "principal_refractive_indices": [1.619, 1.622, 1.628], "birefringence": 0.009, "reflectance_below_the_gap": 0.056, "electronic_polarisability_Å3_per_formula_unit": 27.7, "static_permittivity_tensor": [[14.5, 0, -0.5], [0, 15.0, 0], [-0.5, 0, 12.6]], "electronic_permittivity_tensor": [[2.65, 0, 0.01], [0, 2.62, 0], [0.01, 0, 2.63]], "born_charges_e": [{"site": "Sr", "mean": 2.56, "tensor": [[2.71, 0.02, 0.09], [0.02, 2.67, 0.02], [0.21, 0.05, 2.3]]}, {"site": "La1", "mean": 4.09, "tensor": [[4.03, 0.03, 0.02], [-0.11, 4.03, -0.09], [-0.11, 0.09, 4.2]]}, {"site": "La2", "mean": 4.07, "tensor": [[4.09, -0.02, -0.05], [-0.05, 4.08, -0.02], [-0.1, -0.02, 4.02]]}, {"site": "La3", "mean": 4.08, "tensor": [[4.21, 0.21, 0.03], [0.27, 3.94, -0.19], [0.09, -0.06, 4.09]]}, {"site": "La4", "mean": 4.08, "tensor": [[4.04, -0.03, -0.01], [0.1, 4.01, 0.12], [-0.06, -0.11, 4.2]]}, {"site": "La5", "mean": 4.08, "tensor": [[4.15, -0.18, 0.07], [-0.2, 4.03, 0.27], [0.13, 0.16, 4.06]]}, {"site": "F1", "mean": -1.32, "tensor": [[-1.62, -0.01, 0.14], [-0.02, -1.23, -0.01], [0.14, -0.01, -1.09]]}, {"site": "F2", "mean": -1.34, "tensor": [[-1.17, 0.21, 0.02], [0.21, -1.08, -0.18], [-0.02, -0.19, -1.78]]}, {"site": "F3", "mean": -1.31, "tensor": [[-1.11, -0.06, -0.2], [-0.06, -0.99, 0.08], [-0.2, 0.08, -1.82]]}, {"site": "F4", "mean": -1.35, "tensor": [[-1.2, 0.19, -0.1], [0.17, -1.26, 0.2], [-0.07, 0.17, -1.6]]}, {"site": "F5", "mean": -1.37, "tensor": [[-1.8, -0.04, 0.02], [-0.05, -1.63, 0.01], [0.03, 0.02, -0.68]]}, {"site": "F6", "mean": -1.37, "tensor": [[-1.27, -0.16, -0.11], [-0.18, -1.11, 0.09], [-0.11, 0.08, -1.75]]}, {"site": "F7", "mean": -1.34, "tensor": [[-1.78, -0.28, -0.04], [-0.29, -1.49, 0.06], [-0.03, 0.05, -0.75]]}, {"site": "F8", "mean": -1.35, "tensor": [[-0.94, 0.01, -0.22], [0.01, -1.39, -0.01], [-0.2, -0.03, -1.72]]}, {"site": "F9", "mean": -1.36, "tensor": [[-1.16, -0.17, -0.15], [-0.15, -1.29, -0.17], [-0.13, -0.15, -1.61]]}, {"site": "F10", "mean": -1.33, "tensor": [[-1.23, 0.03, -0.04], [0.01, -1.91, 0], [-0.03, 0, -0.84]]}, {"site": "F11", "mean": -1.33, "tensor": [[-1.05, -0.15, 0.17], [-0.15, -1.13, 0.1], [0.14, 0.1, -1.8]]}, {"site": "F12", "mean": -1.34, "tensor": [[-1.29, 0.09, 0.22], [0.09, -0.97, 0.15], [0.22, 0.13, -1.78]]}, {"site": "F13", "mean": -1.37, "tensor": [[-1.22, 0.14, -0.01], [0.15, -1.18, -0.14], [-0.02, -0.13, -1.72]]}, {"site": "F14", "mean": -1.41, "tensor": [[-1.65, 0.02, -0.01], [0.02, -1.92, -0.01], [-0.06, 0.01, -0.65]]}, {"site": "F15", "mean": -1.34, "tensor": [[-1.25, -0.12, 0.22], [-0.13, -0.98, -0.17], [0.22, -0.14, -1.8]]}, {"site": "F16", "mean": -1.38, "tensor": [[-1.76, 0.01, 0.01], [0.02, -1.71, -0.01], [0.01, -0.03, -0.67]]}, {"site": "F17", "mean": -1.34, "tensor": [[-1.72, 0.27, -0.06], [0.3, -1.48, -0.09], [-0.05, -0.08, -0.81]]}], "infrared_active_frequencies_cm-1": [33, 49, 70, 74, 82, 86, 93, 96, 104, 107, 107, 121, 126, 135, 142, 149, 153, 153, 162, 163, 167, 168, 171, 177, 180, 182, 184, 187, 195, 196, 202, 208, 214, 218, 228, 231, 236, 238, 245, 256, 262, 273, 274, 278, 289, 294, 296, 301, 304, 310, 316, 321, 326, 334, 337, 346, 351, 357, 367, 368, 374, 393, 435, 438, 440, 445], "permittivity_that_each_adds": [0.25, 0.19, 0.0, 0.04, 0.1, 0.22, 0.61, 0.37, 0.37, 0.01, 0.44, 0.17, 0.02, 0.23, 0.29, 1.18, 0.56, 1.21, 0.28, 0.03, 0.4, 0.23, 0.04, 0.1, 0.17, 0.19, 0.44, 0.19, 0.22, 0.07, 0.01, 0.04, 0.01, 0.03, 0.38, 0.36, 0.35, 0.45, 0.1, 0.08, 0.07, 0.25, 0.01, 0.04, 0.02, 0.01, 0.03, 0.07, 0.02, 0.03, 0.01, 0.04, 0.1, 0.1, 0.01, 0.03, 0.03, 0.01, 0.02, 0.05, 0.02, 0.0, 0.0, 0.0, 0.0, 0.0], "other_optical_frequencies_cm-1": [], "highest_polar_longitudinal_frequency_cm-1": 458}, "ground_state": {"method": "r²SCAN", "program": "dft", "energy_above_hull_meV_per_atom": 28, "magnetic_order": "none"}, "notes_on_the_results": {"notes": ["Of the 11.4 that the ions add to the mean permittivity, 1.21 comes from the vibration at 153 cm⁻¹ (kinetic energy 68% F and 29% La) and 1.18 from that at 149 cm⁻¹ (56% F and 44% La). The lowest vibration that adds 0.1 or more is at 33 cm⁻¹ (71% F and 28% La), and adds 0.25. The polar vibrations' mean frequency, weighted by what each adds and taken over inverse squares, is 117 cm⁻¹.", "The lowest optical vibration's kinetic energy is 71% F and 28% La, and the highest one's 100% F.", "The remaining notes are on the crystal's structure and ground state.", "The crystal's relaxation moved far from the starting structure."]}, "run_times": {"this_property": ["r²SCAN DFPT Γ-point phonons, permittivity and Born charges with their ground state (23 atoms, 48 k-points, further k-points of its own for the field's response): 89 s on 16 vCPUs (AMD EPYC)."]}}